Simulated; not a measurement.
{"material": "amorphous SiO₂/largely crystalline HfO₂ with an oxide layer of Tb", "family": "dipole layers between amorphous silica and largely crystalline hafnia", "design": {"dopant": "Tb", "codopant": null, "share": 50}, "added_cations_1e14_per_cm2": {"Tb": 7.26}, "method": "Learned potentials made this structure. NEP89 quenched the two films, and PET-MAD relaxed them, and then, with every mass set to 25 u, melted the middle of the stack at 5000 K, held it at 3200 K for 4.5 ps, cooled it to 1400 K in 9 ps and then to 100 K, and relaxed it. r²SCAN in our DFT code at 500 eV (PAW, Γ point, dipole correction) then relaxed it for up to 12 steps, towards 0.12 eV/Å. Atoms tagged 0 stayed where the potentials put them, and those tagged 2 moved as one body. The undoped stacks' and crystalline oxides' values were calculated beforehand in our DFT code, with the same PAW files. A threshold shift is the vacuum step of a blank, which is the same stack with a layer of HfO₂, less this stack's. The learned potential is poor for open 4f shells, so it melted Y in place of Tb, and only the DFT relaxation tells the two apart. There Tb is trivalent, with its 4f electrons held in the core, so their levels are left out of the gap.", "check_against_measurements": "This method missed its check: for six elements, differences between mean shifts were 0.32 V off, where 0.25 was allowed and predicting no change gives 0.44. That supports a large change's direction, and not its size. The other quantities are unchecked. No measured shift was compared for Tb.", "limits": "There is no silicon channel, gate metal or fixed charge, and the layer was put at the interface by hand. The potentials have no explicit long-range electrostatics. PET-MAD's energies favour large dipoles more than r²SCAN's do, so it probably exaggerates differences between layers. The slab's free faces can set its gap. The melt's height is fixed by an assumed volume for each oxide, which the added thickness mostly repeats.", "note": "This is one small glass. Its step scatters from glass to glass by 0.6 to 1.2 V, depending on the layer, so only the mean of many is a prediction. A state's shares are as our DFT code divides it among the atoms, and another division would give other shares.", "caution": "Some of these results are doubtful; see the notes after them.", "zero_of_the_shifts": "The blank only adds HfO₂ to HfO₂, which should shift nothing, yet its vacuum step lies 0.26 ± 0.05 V from that of the stack with no layer, for an unknown cause. So the zero of these shifts is unsure by about that much, and those from the blank were mostly more negative than the measured ones.", "threshold_shift_of_all_cells_V": {"mean": -0.387, "standard_error": 0.08, "cells": 128, "mean_from_the_stack_with_no_layer": -0.123}, "r2SCAN": {"vacuum_step_hafnia_less_silica_eV": -1.54, "slab_gap_eV": 4.284, "highest_filled_state_shares": {"O": 0.94, "Si": 0.0, "Hf": 0.01, "Tb": 0.05}, "lowest_empty_state_shares": {"O": 0.52, "Si": 0.03, "Hf": 0.13, "Tb": 0.32}, "threshold_shift_V": -0.104, "largest_force_left_eV_per_angstrom": 0.367, "dopants": {"Tb": {"effective_coordination_number": 4.63, "oxygen_bond_angstrom": 2.234, "share_of_its_oxygens_on_Si": 0.53, "share_of_its_oxygens_on_Hf": 0.47}}, "Si_O_Si_bridges": 41, "oxygens_on_one_Si": 14, "O_O_bonds": 0}, "structure_from_the_learned_potentials": {"cell_angstrom": [10.5, 10.5, 29.0], "elements": "O O O O O O Si Si Si O O O Si O Si Si Si Si O O O O O Si O O O Si O O Si O O O Si O O O Si O O Si O O O O O Si Si O Si O O O O O Si O O Si O Si O Si Si Si O O Si O O O O Hf Hf O Hf Hf O O Hf O O O Hf O O O O O O O Hf O Hf O O O O O Hf Hf O O O Hf Hf Hf O Hf O Hf O O O Hf O Hf O O O O O Hf O O O O O Hf O O Hf O Hf O O O Hf O O Hf Hf O Tb Tb O Tb O O O O O Tb Tb O O Tb O O O Tb Tb O", "tags": "11001100000011010001100001110101101101101100000100001011100001010101011112222112122221212122212121222122211211112112121221211112221211111111221211111111111111111111", "positions_angstrom": [[0.116, 4.111, 9.989], [3.407, 5.004, 10.438], [2.245, 6.961, 5.933], [9.739, 0.756, 5.146], [10.301, 1.514, 10.598], [4.927, 0.292, 10.478], [4.377, 3.445, 6.714], [8.325, 4.834, 6.494], [2.793, 5.748, 6.861], [3.972, 4.904, 6.082], [1.731, 2.239, 8.784], [9.006, 8.667, 5.474], [7.254, 9.938, 15.411], [10.087, 7.08, 14.565], [6.05, 4.673, 8.722], [4.15, 1.041, 11.688], [5.438, 9.182, 6.55], [8.047, 7.608, 6.271], [8.058, 1.578, 6.917], [1.792, 3.074, 11.436], [3.583, 7.625, 10.542], [2.16, 9.079, 7.683], [0.265, 2.458, 6.723], [9.608, 6.411, 8.505], [4.755, 3.789, 8.274], [6.697, 3.982, 10.089], [3.067, 4.799, 13.016], [0.176, 7.217, 13.088], [3.973, 8.956, 5.875], [6.409, 5.102, 12.695], [6.451, 1.424, 6.795], [7.406, 10.101, 9.91], [6.897, 2.46, 12.389], [10.213, 9.863, 7.353], [9.782, 5.033, 11.031], [8.663, 4.16, 11.752], [1.187, 9.284, 5.276], [5.548, 6.107, 9.311], [6.296, 1.568, 13.594], [9.506, 5.06, 7.607], [9.245, 6.225, 10.061], [3.15, 3.93, 11.609], [5.422, 9.258, 8.194], [1.712, 4.614, 7.333], [3.032, 2.526, 6.6], [6.487, 8.022, 6.144], [5.645, 2.652, 6.082], [3.97, 6.355, 9.661], [9.346, 2.083, 6.057], [3.34, 6.514, 8.174], [2.411, 8.58, 6.148], [6.914, 4.845, 7.341], [7.435, 8.373, 14.972], [8.411, 7.38, 7.88], [0.58, 9.424, 9.82], [10.37, 8.573, 12.247], [0.848, 2.643, 10.173], [0.404, 7.352, 8.277], [8.251, 6.157, 5.558], [1.647, 2.975, 7.355], [6.047, 0.08, 5.991], [2.881, 6.173, 13.869], [5.942, 1.275, 8.328], [7.042, 3.993, 11.716], [10.173, 9.781, 5.732], [5.964, 10.427, 9.259], [8.738, 3.546, 5.573], [2.745, 0.312, 11.88], [0.667, 8.96, 8.297], [4.921, 0.781, 13.15], [2.256, 5.897, 15.351], [4.222, 2.693, 11.611], [2.105, 6.831, 20.121], [2.145, 4.372, 22.321], [9.142, 4.366, 22.328], [0.393, 0.23, 22.03], [0.398, 6.955, 23.423], [7.469, 7.902, 19.7], [7.394, 9.398, 18.374], [7.396, 5.481, 22.043], [9.108, 0.144, 18.43], [7.396, 0.232, 22.037], [5.647, 5.812, 23.854], [0.377, 2.952, 21.839], [3.894, 1.702, 23.423], [9.175, 6.768, 19.967], [2.143, 0.562, 23.84], [5.482, 7.21, 16.519], [5.642, 3.0, 23.807], [2.08, 9.363, 19.958], [2.153, 8.255, 23.786], [3.912, 8.204, 21.834], [0.389, 1.704, 23.422], [9.24, 4.343, 16.416], [3.903, 6.957, 23.422], [1.868, 7.291, 13.14], [9.148, 8.253, 23.8], [5.848, 10.287, 16.212], [2.149, 5.816, 23.846], [2.136, 3.002, 23.789], [5.648, 9.617, 22.318], [0.341, 7.957, 19.697], [9.144, 0.557, 23.847], [3.897, 0.232, 22.028], [5.653, 8.254, 23.797], [7.323, 2.798, 19.751], [5.689, 0.066, 18.398], [5.648, 4.366, 22.33], [3.962, 1.39, 17.861], [3.998, 2.803, 19.664], [2.184, 4.074, 20.24], [5.53, 5.661, 17.763], [5.639, 0.557, 23.845], [5.645, 1.529, 19.824], [0.701, 3.972, 18.139], [7.392, 1.703, 23.43], [2.262, 1.604, 19.78], [9.144, 9.616, 22.32], [0.402, 1.179, 18.121], [9.151, 5.81, 23.851], [3.902, 2.953, 21.841], [0.059, 9.105, 17.986], [3.9, 5.479, 22.038], [2.194, 0.139, 18.267], [2.57, 10.105, 16.276], [5.629, 4.007, 20.265], [7.255, 4.264, 18.297], [9.135, 3.0, 23.805], [7.39, 2.95, 21.844], [2.146, 9.621, 22.314], [9.208, 9.365, 20.16], [0.394, 5.478, 22.037], [3.932, 7.984, 19.745], [3.91, 4.287, 18.204], [0.445, 2.603, 19.696], [9.213, 4.076, 20.066], [9.114, 1.588, 19.887], [7.398, 1.546, 17.968], [2.154, 5.401, 18.731], [5.609, 9.322, 20.188], [0.392, 8.203, 21.837], [7.4, 6.957, 23.429], [9.212, 5.258, 18.369], [7.402, 8.202, 21.839], [7.4, 3.159, 16.344], [3.771, 1.359, 15.566], [7.377, 0.421, 14.064], [6.248, 6.418, 14.51], [5.72, 6.836, 19.5], [8.012, 6.804, 17.749], [3.513, 6.764, 18.029], [8.649, 10.205, 16.279], [4.017, 9.307, 18.222], [9.292, 8.009, 16.345], [0.901, 4.177, 15.831], [4.201, 7.074, 14.131], [0.44, 6.484, 18.036], [2.114, 8.87, 11.366], [2.126, 2.611, 15.433], [5.851, 2.35, 14.932], [0.044, 5.811, 12.245], [3.585, 8.065, 16.244], [9.3, 10.194, 10.857], [6.136, 4.833, 15.996]]}, "structure_after_r2SCAN": {"cell_angstrom": [10.5, 10.5, 29.0], "elements": "O O O O O O Si Si Si O O O Si O Si Si Si Si O O O O O Si O O O Si O O Si O O O Si O O O Si O O Si O O O O O Si Si O Si O O O O O Si O O Si O Si O Si Si Si O O Si O O O O Hf Hf O Hf Hf O O Hf O O O Hf O O O O O O O Hf O Hf O O O O O Hf Hf O O O Hf Hf Hf O Hf O Hf O O O Hf O Hf O O O O O Hf O O O O O Hf O O Hf O Hf O O O Hf O O Hf Hf O Tb Tb O Tb O O O O O Tb Tb O O Tb O O O Tb Tb O", "tags": "11001100000011010001100001110101101101101100000100001011100001010101011112222112122221212122212121222122211211112112121221211112221211111111221211111111111111111111", "positions_angstrom": [[-0.013, 3.924, 9.926], [3.426, 4.994, 10.373], [2.245, 6.961, 5.933], [9.739, 0.756, 5.146], [10.388, 1.402, 10.706], [4.746, 0.188, 10.31], [4.377, 3.445, 6.714], [8.325, 4.834, 6.494], [2.793, 5.748, 6.861], [3.972, 4.904, 6.082], [1.731, 2.239, 8.784], [9.006, 8.667, 5.474], [7.948, 9.686, 14.722], [10.681, 6.592, 14.326], [6.05, 4.673, 8.722], [4.252, 1.002, 11.606], [5.438, 9.182, 6.55], [8.047, 7.608, 6.271], [8.058, 1.578, 6.917], [1.847, 3.059, 11.367], [3.678, 7.654, 10.492], [2.16, 9.079, 7.683], [0.265, 2.458, 6.723], [9.608, 6.411, 8.505], [4.755, 3.789, 8.274], [6.939, 3.918, 9.867], [3.175, 4.705, 12.922], [0.608, 7.018, 12.861], [3.973, 8.956, 5.875], [6.223, 4.723, 12.381], [6.451, 1.424, 6.795], [7.355, 10.115, 9.986], [7.268, 2.222, 11.845], [10.213, 9.863, 7.353], [9.867, 4.987, 10.954], [8.698, 4.363, 11.867], [1.187, 9.284, 5.276], [5.581, 6.077, 9.362], [6.814, 1.306, 13.084], [9.506, 5.06, 7.607], [9.266, 6.194, 10.054], [3.238, 3.868, 11.494], [5.422, 9.258, 8.194], [1.712, 4.614, 7.333], [3.032, 2.526, 6.6], [6.487, 8.022, 6.144], [5.645, 2.652, 6.082], [3.998, 6.362, 9.642], [9.346, 2.083, 6.057], [3.34, 6.514, 8.174], [2.411, 8.58, 6.148], [6.914, 4.845, 7.341], [8.143, 8.13, 14.282], [8.411, 7.38, 7.88], [0.565, 9.436, 9.816], [10.629, 8.418, 12.22], [0.855, 2.552, 10.172], [0.404, 7.352, 8.277], [8.251, 6.157, 5.558], [1.647, 2.975, 7.355], [6.047, 0.08, 5.991], [3.388, 6.2, 13.537], [5.942, 1.275, 8.328], [7.166, 3.838, 11.475], [10.173, 9.781, 5.732], [5.956, 10.412, 9.235], [8.738, 3.546, 5.573], [2.887, 0.357, 12.101], [0.667, 8.96, 8.297], [5.321, 0.666, 12.836], [2.986, 6.027, 15.109], [4.318, 2.638, 11.48], [2.906, 6.588, 19.472], [2.969, 4.115, 21.692], [9.966, 4.109, 21.698], [1.217, -0.026, 21.4], [1.222, 6.699, 22.793], [8.246, 7.666, 19.097], [8.234, 9.09, 17.661], [8.22, 5.224, 21.413], [9.908, -0.071, 17.826], [8.22, -0.025, 21.407], [6.471, 5.555, 23.224], [1.201, 2.696, 21.209], [4.718, 1.446, 22.793], [9.964, 6.543, 19.364], [2.967, 0.306, 23.21], [6.265, 6.988, 15.894], [6.466, 2.743, 23.177], [2.865, 9.119, 19.346], [2.977, 7.999, 23.156], [4.736, 7.948, 21.205], [1.213, 1.447, 22.792], [10.012, 4.14, 15.868], [4.727, 6.701, 22.792], [2.272, 7.243, 12.872], [9.973, 7.996, 23.17], [6.579, 9.993, 15.571], [2.973, 5.559, 23.216], [2.96, 2.745, 23.159], [6.472, 9.36, 21.688], [1.131, 7.709, 19.065], [9.969, 0.301, 23.218], [4.722, -0.025, 21.398], [6.477, 7.997, 23.168], [8.121, 2.517, 19.148], [6.521, -0.176, 17.767], [6.472, 4.11, 21.701], [4.785, 1.18, 17.299], [4.822, 2.587, 19.035], [3.012, 3.859, 19.59], [6.387, 5.463, 17.169], [6.464, 0.3, 23.216], [6.457, 1.271, 19.216], [1.472, 3.763, 17.534], [8.216, 1.447, 22.8], [3.078, 1.395, 19.202], [9.968, 9.36, 21.691], [1.213, 0.922, 17.555], [9.975, 5.553, 23.222], [4.726, 2.696, 21.212], [0.744, 8.843, 17.358], [4.724, 5.223, 21.408], [3.027, -0.054, 17.732], [3.301, 9.966, 15.75], [6.451, 3.758, 19.647], [8.064, 3.963, 17.708], [9.96, 2.744, 23.176], [8.214, 2.694, 21.215], [2.97, 9.365, 21.685], [9.99, 9.145, 19.543], [1.218, 5.221, 21.407], [4.737, 7.728, 19.133], [4.761, 4.069, 17.586], [1.262, 2.389, 19.066], [10.034, 3.829, 19.477], [9.922, 1.357, 19.273], [8.197, 1.255, 17.372], [2.973, 5.171, 18.064], [6.483, 9.082, 19.542], [1.216, 7.946, 21.207], [8.224, 6.701, 22.799], [10.006, 5.0, 17.817], [8.226, 7.945, 21.21], [8.234, 2.921, 15.759], [4.387, 1.258, 15.042], [7.924, 0.073, 13.246], [6.851, 6.202, 13.918], [6.505, 6.59, 18.953], [8.628, 6.469, 17.243], [4.372, 6.552, 17.456], [9.338, 10.048, 15.526], [4.82, 9.104, 17.653], [9.828, 7.795, 15.896], [1.572, 4.211, 15.126], [4.781, 7.0, 13.552], [1.191, 6.249, 17.465], [2.245, 8.997, 11.248], [2.818, 2.584, 15.024], [6.631, 2.05, 14.479], [0.447, 5.688, 11.926], [4.367, 7.955, 15.702], [9.252, 10.141, 11.024], [6.964, 4.614, 15.408]]}, "notes_on_the_results": {"known_limit": "Where our DFT code holds a lanthanide's 4f shell in the core, it uses pslibrary's PAW files with an added f projector. That projector was set by agreement with VASP, so a repeat in VASP isn't wholly independent. "}, "run_times": ["melt and quench of 2 cells with the learned potential PET-MAD, 64 runs (164 atoms): 2,140 to 5,360 s each on 4 vCPUs (AMD EPYC, Intel Xeon).", "r²SCAN relaxation in our DFT code, 128 runs (164 atoms): 125 to 1,209 s each on 16 vCPUs (AMD EPYC, Intel Xeon).", "HSE06 single point in our DFT code, 4 runs (164 atoms): 485 to 1,834 s each on 16 vCPUs (AMD EPYC, Intel Xeon)."]}